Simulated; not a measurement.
{"formula": "FeNi5As", "space_group": "P4/mmm", "property": "magnetic ground state among collinear orders", "method": {"name": "r²SCAN", "program": "dft", "known_error": "On metals of V to Ni other than oxides and halides in our tests, it told rightly whether a magnet has a net moment or is an antiferromagnet in 82 of 96, made strong magnets' net moments 14% too large on average, and gave moments to 13 of 22 that have no magnetic order. Its competing phases and elements may have used any of our builds. Put on one zero, their energies agreed within 0.13 meV per atom in nine of ten, but about one magnetic run in fifty ended in another state."}, "notes": ["The moments are spins alone, and a site's is that within a sphere whose radius is about 0.4 of its atom's shortest bond.", "A label such as Ni1 counts that element's sites, in the structure's order.", "r²SCAN puts the magnetic metals Cr, Fe and Co too low in energy beside many of their compounds, so one that has been made can seem unstable, most of all where that element is among its competing phases.", "Plain r²SCAN's moments in the antiferromagnetic metals that we tested were about right where the measured ones are large, but 1 to 2 μB too high where those are about 2 μB or less. Plain r²SCAN also gives moments, small or large, to many metals that have no magnetic order."], "caution": "Some of these results are doubtful; see the notes after them.", "values": {"magnetic_order": "antiferromagnetic", "kind_of_order_is_decided_in_this_method": true, "net_moment_μB_per_formula_unit": 0.0, "site_moments_μB": {"Fe": [3.32, -3.32], "Ni1": [0.52, -0.52], "Ni2": [0.47, -0.47]}, "list_of_orders": [{"order": "the ground state's order (spins opposed in none of the Fe–Fe pairs at 3.60 Å and all at 6.40 Å)", "energy_meV_per_magnetic_atom": -32}, {"order": "parallel spins", "energy_meV_per_magnetic_atom": 0}, {"order": "spins opposed in half of the Fe–Fe pairs at 3.60 Å and none at 6.40 Å", "energy_meV_per_magnetic_atom": 55}, {"order": "spins opposed in half of the Fe–Fe pairs at 3.60 Å and all at 6.40 Å", "energy_meV_per_magnetic_atom": 58}, {"order": "spins opposed in all of the Fe–Fe pairs at 3.60 Å and none at 6.40 Å", "energy_meV_per_magnetic_atom": 94}]}, "structure": {"cell": {"a": 3.594, "c": 6.433}, "sites": [["Fe", "1a", 0, 0, 0], ["Ni", "1c", 0.5, 0.5, 0], ["Ni", "4i", 0, 0.5, 0.2659], ["As", "1d", 0.5, 0.5, 0.5]], "relaxed_in": "r²SCAN", "starting_structure": "a calculated one from the Alexandria database"}, "ground_state": {"method": "r²SCAN", "program": "dft", "energy_above_hull_meV_per_atom": 43}, "notes_on_the_results": {"notes": ["By their coarse meshes of k-points, the list's energies can be several meV off.", "Spins are parallel out to 5.68 Å, and opposed in all of the Fe–Fe pairs at 6.43 Å and in all of the Ni1–Ni1 pairs at 6.43 Å. That leaves out the Ni atoms with smaller moments. The spins form alternating (001) layers, 6.4 Å apart.", "This is the lowest state found from eight collinear starts. The list's distances and energies, per magnetic atom, are from rougher runs with fewer k-points, on the structure relaxed from parallel spins. With the two compared states relaxed and with the full k-points, this state lies 32 meV per magnetic atom below parallel spins. The list leaves out further states, from +103 up. The atoms that count as magnetic here are all of the Fe and 1/5 of the Ni."]}}